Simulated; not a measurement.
{"reaction": "WO2Br2 → WO2Br + Br", "what": "Loss of Br from dibromodioxotungsten as a radical, in the gas", "about": "Each species is calculated as one uncharged molecule in vacuum, in its lowest form found, whatever its form in a real solid, liquid or vapour. Molecules are chosen to fill series, and some have never been made.", "series": ["Loss of Br from MO2Br2 as a radical, in the gas", "Loss of X from WO2X2 as a radical, in the gas"], "method": {"program": "The DFT code, in Gaussian basis sets, with all electrons and scalar relativity (X2C).", "structures": "Shapes, conformers and spins were searched with the learned potential OrbMol-v2. The lowest few of each spin were then relaxed in PBE0-D3(BJ), which also gave the harmonic vibrations. That used x2c-TZVPPall on C and H, and the energies' basis on other atoms.", "energies": "Single points on those structures, each with a search for lower electronic states, in x2c-TZVPPall (quadruple zeta from K on) with added diffuse functions, and with no counterpoise correction. Open shells are unrestricted, and so is a singlet where that lowers it. Each species has the spin that is lowest in ωB97M-V, which is the main method. ωB97M(2) is a double hybrid. Its second-order term can fail badly for a partly filled d shell, above all in the first row.", "CCSD(T)": "On restricted Hartree–Fock orbitals, in x2c-TZVPPall, plus MP2's change on going to x2c-QZVPPall with added diffuse functions. Hf to Hg instead have cc-pwCVTZ-PP and cc-pwCVQZ-PP, with core potentials. The valence is correlated, with any shells just under it, and the rest is frozen. It isn't extrapolated to a complete basis.", "thermal_terms": "An ideal gas at 1 bar, of rigid rotors with PBE0-D3(BJ)'s unscaled harmonic vibrations. The entropy of modes under about 100 cm⁻¹ is damped by Grimme's formula. Only one conformer counts, so entropies and free energies of floppy molecules are rough. All the methods share these terms, and the spin–orbit shift.", "charges_and_bond_orders": "Intrinsic charges and spin populations come from the DFT code's own form of intrinsic atomic orbitals, and bond orders are Wiberg–Mayer indices in similar orbitals.", "spin_orbit_coupling": "Its shift is that of self-consistent two-component PBE0, in a triple-zeta basis with spin–orbit core potentials on heavy atoms. A light degenerate radical has its first-order lowering instead, and a free F, Cl or Br atom has its hydride's shift plus that lowering (an atom's from the DFT code's built-in PBE atom)."}, "check_against_measurements": "On 30 measured transition metals' bond enthalpies (nearly all to F, Cl or methyl, and none of them to Zr or Hf), ωB97M-V is off by a mean of 18 kJ/mol (4.8%), and passes the marks that were set beforehand. Its changes between like molecules are 23% off, and 47 of the 49 clear ones have the right sign. The other methods' mean errors are PBE0-D3(BJ) 3.7%, r²SCAN-D4 6.2%, ωB97M(2) 5.3%, CCSD(T) 3.8% on 25. CCSD(T)'s leaves out 1 case with a free Cu atom or opposed spins, withheld by a rule made after this check showed that such values can be far off.", "check_of_the_search": "Of 139 random reactions that were searched again, with 2.5 times the effort and other random starts, 0 of 263 species and 2 of 32 saddles came out over 4 kJ/mol lower. The largest fall in a barrier was 41 kJ/mol (13%). The reaction enthalpies moved by a mean of 0.1 kJ/mol (0.04%). That leaves out 1 whose repeat hadn't ended.", "products_less_reactants": {"enthalpy_at_298_K_kJ_per_mol": {"ωB97M-V": 364.4, "PBE0-D3(BJ)": 381.9, "r²SCAN-D4": 392.7, "ωB97M(2)": 387.6, "CCSD(T)": 380.3}, "agreement": "The 5 values agree on its sign. They span 28 kJ/mol, or 8% of ωB97M-V's.", "its_parts_kJ_per_mol": {"ωB97M-V electronic energy": 383.0, "spin–orbit shift": -16.4, "PBE0-D3(BJ) zero-point energy": -4.5, "heating to 298 K": 2.2}, "PBE0-D3(BJ)_entropy_at_298_K_J_per_mol_K": 150, "ωB97M-V_Gibbs_energy_at_1_bar_kJ_per_mol": {"298 K": 320, "500 K": 290, "700 K": 260}, "D3(BJ)_dispersion's_part_of_PBE0's_value_kJ_per_mol": 7.9}, "the_broken_bond_in_PBE0-D3(BJ)": {"ligand": "Br", "distances_Å": {"W–Br": 2.392}, "bond_order": 0.93, "relaxed_force_constant_N_per_m": 258, "ligand's_intrinsic_charge_e": -0.27, "ligand's_Bader_charge_e": -0.44, "electronic_energy_to_part_the_unrelaxed_fragments_kJ_per_mol": 416, "their_relaxation_afterwards_kJ_per_mol": {"the rest": -16, "the ligand": 0}}, "ceilings_on_the_rate": {"method": "A rough ceiling, as no path was searched: the equilibrium constant, times the rate at which the two products would rejoin if every collision of hard spheres 5 Å across did so, and at most kT/h. A barrier to rejoining, a change of spin or the need to line up makes the real rate lower, perhaps by powers of ten. It's the forward rate alone, in the high-pressure limit, so a small molecule at a reactor's pressure can be far slower, and a surface far faster. The rates aren't checked against measurements, and an error of 10 kJ/mol changes one 8-fold at 300 °C. The methods share their entropies, whose error can be tenfold too, and isn't in the spread.", "200 °C": {"log10_of_the_rate_per_s": {"ωB97M-V": -22.7, "PBE0-D3(BJ)": -24.7, "r²SCAN-D4": -25.8, "ωB97M(2)": -25.3, "CCSD(T)": -24.5}, "spread_across_methods_in_powers_of_ten": 3.1, "in_ωB97M-V": {"set_by": "the products' parting", "ΔH_kJ_per_mol": 364, "log10_of_the_prefactor_of_exp(−ΔH/RT)_per_s": 17.5}}, "300 °C": {"log10_of_the_rate_per_s": {"ωB97M-V": -15.7, "PBE0-D3(BJ)": -17.3, "r²SCAN-D4": -18.3, "ωB97M(2)": -17.9, "CCSD(T)": -17.2}, "spread_across_methods_in_powers_of_ten": 2.6, "in_ωB97M-V": {"set_by": "the products' parting", "ΔH_kJ_per_mol": 364, "log10_of_the_prefactor_of_exp(−ΔH/RT)_per_s": 17.4}}, "400 °C": {"log10_of_the_rate_per_s": {"ωB97M-V": -10.9, "PBE0-D3(BJ)": -12.2, "r²SCAN-D4": -13.0, "ωB97M(2)": -12.7, "CCSD(T)": -12.1}, "spread_across_methods_in_powers_of_ten": 2.2, "in_ωB97M-V": {"set_by": "the products' parting", "ΔH_kJ_per_mol": 363, "log10_of_the_prefactor_of_exp(−ΔH/RT)_per_s": 17.3}}}, "species": [{"species": "WO2Br2", "name": "dibromodioxotungsten", "formula": "Br2O2W", "spin": "singlet", "starts_relaxed": {"by the learned potential": 16, "by DFT, until clearly higher": 3}, "in_PBE0-D3(BJ)": {"bonds_to_the_centre": [{"ligand": "O", "count": 2, "distances_Å": {"W–O": 1.686}, "bond_order": 1.85, "relaxed_force_constant_N_per_m": 932, "ligand's_intrinsic_charge_e": -0.52}, {"ligand": "Br", "count": 2, "distances_Å": {"W–Br": 2.392}, "bond_order": 0.93, "relaxed_force_constant_N_per_m": 258, "ligand's_intrinsic_charge_e": -0.27}], "angles_degrees": {"Br–W–Br": [113], "Br–W–O": [109], "O–W–O": [107]}, "centre's_charge_e": {"intrinsic": 1.58, "Bader": 2.58}, "dipole_moment_D": 2.22, "highest_filled_level_eV": -9.36, "orbital_gap_eV": 5.98, "zero_point_energy_kJ_per_mol": 22.0, "entropy_at_298_K_J_per_mol_K": 365, "strongest_harmonic_infrared_bands_[cm⁻¹,km/mol]": [[262, 6], [315, 60], [371, 6], [1023, 151], [1070, 102]], "atoms_Å": "W 0.000 0.000 0.000; O 1.250 -0.894 -0.693; O 0.546 1.590 0.128; Br -0.452 -0.852 2.189; Br -1.901 -0.059 -1.450"}}, {"species": "WO2Br", "name": "bromodioxotungsten", "formula": "BrO2W", "spin": "doublet", "⟨S²⟩_in_ωB97M-V": 0.755, "starts_relaxed": {"by the learned potential": 16, "by DFT, until clearly higher": 5}, "in_PBE0-D3(BJ)": {"bonds_to_the_centre": [{"ligand": "O", "count": 2, "distances_Å": {"W–O": 1.692}, "bond_order": 1.89, "relaxed_force_constant_N_per_m": 900, "ligand's_intrinsic_charge_e": -0.56}, {"ligand": "Br", "count": 1, "distances_Å": {"W–Br": 2.405}, "bond_order": 0.9, "relaxed_force_constant_N_per_m": 240, "ligand's_intrinsic_charge_e": -0.34}], "angles_degrees": {"Br–W–O": [120], "O–W–O": [111]}, "centre's_charge_e": {"intrinsic": 1.46, "Bader": 2.27}, "centre's_intrinsic_spin_population": 1.06, "dipole_moment_D": 2.51, "highest_filled_level_eV": -7.84, "orbital_gap_eV": 3.98, "zero_point_energy_kJ_per_mol": 17.5, "entropy_at_298_K_J_per_mol_K": 339, "strongest_harmonic_infrared_bands_[cm⁻¹,km/mol]": [[142, 2], [255, 14], [362, 11], [1009, 186], [1063, 97]], "atoms_Å": "W 0.000 0.000 0.000; O 1.066 -0.969 -0.887; O 0.345 1.639 -0.242; Br -0.832 -0.756 2.126"}}, {"species": "Br", "name": "bromine atom", "formula": "Br", "smiles": "[Br]", "spin": "doublet", "⟨S²⟩_in_ωB97M-V": 0.752}], "run_times": ["search over shapes, conformers and spins, with the learned potential OrbMol-v2, 2 runs (4 to 5 atoms): 15 to 26 s each on 4 vCPUs (AMD EPYC, Intel Xeon).", "PBE0-D3(BJ) relaxations and vibrations, in the DFT code, 3 runs (1 to 5 atoms): 7 to 1,073 s each on 4 vCPUs (AMD EPYC, Intel Xeon).", "single points in four functionals, with PBE0's charges and bond orders, in the DFT code, 3 runs (1 to 5 atoms): 12 to 151 s each on 4 vCPUs (AMD EPYC, Intel Xeon).", "PBE0 single points without and with spin–orbit coupling, in the DFT code, 3 runs (2 to 5 atoms): 3 to 48 s each on 4 vCPUs (AMD EPYC).", "CCSD(T) in a triple-zeta basis, and MP2 in a quadruple-zeta one, in the DFT code (5 atoms): 43 s on 16 vCPUs (AMD EPYC).", "CCSD(T) in a triple-zeta basis, and MP2 in a quadruple-zeta one, in the DFT code (4 atoms): 111 s on 8 vCPUs (AMD EPYC).", "CCSD(T) in a triple-zeta basis, and MP2 in a quadruple-zeta one, in the DFT code (1 atoms): 4 s on 4 vCPUs (AMD EPYC).", "PBE0-D3(BJ) single points of the two unrelaxed fragments, in the DFT code (4 atoms): 18 s on 4 vCPUs (AMD EPYC)."]}